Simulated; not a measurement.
{"formula": "Y2SiO4Se", "space_group": "Pbcm", "property": "Seebeck coefficient against doping and temperature", "of": {"carriers": "holes"}, "method": {"name": "Boltzmann equation at a constant relaxation time, on HSE06's bands with spin–orbit coupling, as our own script fitted them to its levels and r²SCAN's", "program": "The DFT code and BoltzTraP2 26.3.1", "known_error": "In our only tests with gaps over 1 eV in r²SCAN, on three oxides and TiCoSb, whose gaps reach 2.2 eV, it fell short of all 14 measured coefficients, typically by a third. Our checks add no k-points between the lines that a note describes, so a value can occasionally be off by several times what they show, above all where many bands cross near an edge, as in a supercell."}, "notes": ["Each mass is that of one parabolic band with as many holes and the same conductivity or Seebeck coefficient.", "While one sign of carrier conducts, the coefficient depends on how the relaxation time changes with energy, and not on its length. The second set of values has scattering in proportion to the density of states, which in doped crystals missed measurements by more, nearly always falling short, and sometimes had the wrong sign.", "The highest power factor is sought among the dopings of 10¹⁷ to 10²¹ per cm³ that give the coefficient the carriers' own sign, and leave the Fermi level within 0.5 eV of the gap.", "Doping only moves the Fermi level in the static crystal's bands, which is crude at 10²¹ per cm³. Phonon drag and polarons are left out, and whether the crystal can be so doped or so heated isn't calculated.", "The remaining notes are on the crystal's structure and ground state.", "The gap in r²SCAN is typically 20 to 30% too narrow, by our tests."], "caution": "Some of these results are doubtful; see the notes after them.", "structure": {"cell": {"a": 6.01, "b": 6.942, "c": 10.796}, "sites": [["Y", "4c", 0.1082, 0.25, 0], ["Y", "4d", 0.3688, 0.5292, 0.25], ["Si", "4c", 0.6128, 0.25, 0], ["O", "8e", 0.2244, 0.5693, 0.0315], ["O", "8e", 0.4467, 0.2396, 0.6201], ["Se", "4d", 0.0751, 0.8738, 0.25]], "relaxed_in": "r²SCAN", "starting_structure": "a calculated one from the Open Quantum Materials Database"}, "values": {"net_doping_per_cm3": [1e+18, 1e+19, 1e+20, 1e+21], "seebeck_coefficient_microvolt_per_K": {"300 K": [661, 463, 267, 83], "600 K": [718, 520, 321, 118], "900 K": [742, 543, 344, 139]}, "seebeck_coefficient_with_scattering_by_density_of_states_microvolt_per_K": {"300 K": [639, 442, 250, 111], "600 K": [737, 539, 342, 152], "900 K": [771, 573, 374, 172]}, "seebeck_coefficient_by_axis_microvolt_per_K": {"a": {"300 K": [null, null, null, null], "600 K": [null, null, null, null], "900 K": [null, null, null, null]}, "b": {"300 K": [662, 464, 268, 83], "600 K": [719, 521, 322, 119], "900 K": [742, 544, 345, 139]}, "c": {"300 K": [null, null, null, null], "600 K": [null, null, null, null], "900 K": [null, null, null, null]}}, "conductivity_over_relaxation_time_1e18_per_ohm_m_s": {"300 K": [0.032, 0.32, 3.1, 30], "600 K": [0.031, 0.31, 3.0, 30], "900 K": [0.03, 0.3, 3.0, 29]}, "conductivity_over_relaxation_time_by_axis_1e18_per_ohm_m_s": {"a": {"300 K": [null, null, null, null], "600 K": [null, null, null, null], "900 K": [null, null, null, null]}, "b": {"300 K": [0.092, 0.92, 9.2, 91], "600 K": [0.09, 0.9, 9.0, 88], "900 K": [0.088, 0.88, 8.8, 86]}, "c": {"300 K": [null, null, null, null], "600 K": [null, null, null, null], "900 K": [null, null, null, null]}}, "fermi_level_below_the_valence_band_top_eV": {"300 K": [-0.14, -0.08, -0.01, 0.09], "600 K": [-0.32, -0.2, -0.08, 0.08], "900 K": [-0.52, -0.34, -0.16, 0.07]}, "conductivity_mass_in_electron_masses": {"300 K": [0.89, 0.89, 0.9, 0.93], "600 K": [0.92, 0.92, 0.93, 0.95], "900 K": [0.95, 0.95, 0.95, 0.98]}, "seebeck_mass_in_electron_masses": {"300 K": [3.7, 3.7, 3.6, 2.9], "600 K": [2.9, 2.8, 2.8, 2.2], "900 K": [2.3, 2.3, 2.2, 1.8]}, "highest_power_factor_over_relaxation_time_1e10_W_per_m_K2_s": {"300 K": 30, "600 K": 49, "900 K": 61}, "doping_at_that_power_factor_per_cm3": {"300 K": 4e+20, "600 K": 5e+20, "900 K": 6e+20}, "seebeck_coefficient_at_that_power_factor_microvolt_per_K": {"300 K": 158, "600 K": 181, "900 K": 185}, "gap_of_these_bands_eV": 3.59}, "ground_state": {"method": "r²SCAN", "program": "dft", "energy_above_hull_meV_per_atom": 0, "magnetic_order": "none"}, "notes_on_the_results": {"notes": ["The bands are r²SCAN's, corrected by a fit to HSE06's own levels at 35 k-points. Near the edges the fit misses a point that is left out of it by about 5 meV, on average.", "The bands have a gap of 3.59 eV, against a gap of 3.03 eV in r²SCAN with spin–orbit coupling.", "Within 0.3 eV of their top, the valence bands have maxima at Γ (one valley) and at the zone-boundary point k = (0, 0, 0.5) (one valley, 0.03 eV lower). Here k is in the reciprocal axes of the conventional cell. Valleys with a barrier of under 15 meV between them count as one. Where two bands cross, the interpolation can make the crossing look like a valley.", "The sums count the calculated bands' states within 1.2 eV of the band edges, with BoltzTraP2's limit on the Fermi function's argument (fd._FD_XMAX) set to 60. For the second set, our script finds the mean squared velocity at each energy in bins of 0.005 meV, on up to eight randomly shifted k-meshes.", "BoltzTraP2 interpolated the bands from 364 k-points that symmetry leaves distinct, and misses further points near the edges by about 1 meV. The crystal's lattice planes lie up to 10.8 Å apart, so each k-point near a band edge was put on a line of 12 across the zone, at right angles to those planes. As a check, the sums were repeated with lines of half as many, and with a Fourier series that is smoother from one line to the next, each time with other random shifts. That changes the given tables of Seebeck coefficients and conductivities by 1% or less, with a coefficient's size taken as at least 86 μV/K and at most 500. The values along an axis are null wherever it conducts under 2% as well as the best, since the fit's errors of a few meV can exceed the bands' own dispersion along it.", "The values without an axis are for grains of all orientations side by side. It can conduct under 5% as well along a and along c as it does at best, so the coefficient there is of little use."]}, "run_times": {"this_property": ["r²SCAN+SOC single point with band energies, 8 runs (32 atoms, 24 k-points): from 23 s (bands at 5 k-points) to 2.3 min (bands at 38 k-points) on 16 vCPUs (Intel Xeon), summing to 9.0 min.", "Gaussian-process model of a hybrid's correction to the bands, 3 runs: 1 to 2 s each on 4 vCPUs (AMD EPYC), summing to 5 s.", "HSE06+SOC single point with band energies, 5 runs (32 atoms, 8 k-points, bands at 6 k-points, light settings): 1.9 to 3.1 min each on 32 vCPUs (Intel Xeon), summing to 12 min.", "r²SCAN+SOC single point with band energies, 3 runs (32 atoms, 24 k-points, bands at 54 k-points): 80 s to 2.3 min each on 16 vCPUs (Intel Xeon), summing to 5.6 min.", "BoltzTraP2, band interpolation and Boltzmann transport, 3 runs (32 atoms, 16 bands): from 11 s (364 irreducible k-points) to 14 s (277 irreducible k-points) on 4 vCPUs (AMD EPYC), summing to 38 s.", "BoltzTraP2, band interpolation and search for valleys (32 atoms, 16 bands, 208 irreducible k-points): 3 s on 4 vCPUs (AMD EPYC).", "Together these used 10 vCPU-hours."]}}